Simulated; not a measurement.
{"formula": "Zr4CuSi", "space_group": "P4/mcc", "property": "magnetic ground state among collinear orders", "method": {"name": "r²SCAN", "program": "dft", "known_error": "On metals with no moment on V to Ni or in an f shell in our tests, it told rightly whether a magnet has a net moment or is an antiferromagnet in 4 of 7, gave moments to 7 of 18 that have no magnetic order, and made weak magnets' moments several times too large. Its competing phases and elements may have used any of our builds. Put on one zero, their energies agreed within 0.13 meV per atom in nine of ten, but about one magnetic run in fifty ended in another state."}, "notes": ["The moments are spins alone, and a site's is that within a sphere whose radius is about 0.4 of its atom's shortest bond."], "caution": "Some of these results are doubtful; see the notes after them.", "structure": {"cell": {"a": 6.642, "c": 5.246}, "sites": [["Zr", "8m", 0.1569, 0.3455, 0], ["Cu", "2a", 0, 0, 0.25], ["Si", "2c", 0.5, 0.5, 0.25]], "relaxed_in": "r²SCAN", "starting_structure": "a calculated one from the Alexandria database"}, "values": {"magnetic_order": "ferromagnetic", "kind_of_order_is_decided_in_this_method": false, "net_moment_μB_per_formula_unit": 0.65, "magnetisation_T": 0.065, "site_moments_μB": {"Zr": 0.07, "Cu": 0.04}, "spin_polarisation_at_fermi_level_percent": -17, "list_of_orders": [{"order": "parallel spins", "energy_meV_per_magnetic_atom": -1.9}, {"order": "no moments", "energy_meV_per_magnetic_atom": 0}]}, "ground_state": {"method": "r²SCAN", "program": "dft", "energy_above_hull_meV_per_atom": 38}, "notes_on_the_results": {"notes": ["By their coarse meshes of k-points, the list's energies can be several meV off.", "The polarisation is averaged over about 0.1 eV, and is negative since it favours the minority spin.", "The magnetic order is undecided, since the lowest states are too close to rank with confidence. One of them has no moments, and the values are for another. DFT often gives a metal weak moments that the real one lacks, so this one's may not be real.", "This is the lowest state found from eight collinear starts. The list's distances and energies, per Zr or Cu atom, are from rougher runs with fewer k-points, on the structure relaxed from parallel spins. With the full k-points, and relaxed only where that promised a gain, the best other state lies 0.6 meV per Zr or Cu atom higher."]}}